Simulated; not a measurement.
{"formula": "Na2InAlF6", "space_group": "R3", "property": "spin–orbit splittings at the band edges", "method": {"name": "r²SCAN with spin–orbit coupling", "program": "dft", "known_error": "In our tests on 11 semiconductors with no atom heavier than tellurium, r²SCAN's split-off energies were typically 5% under the measured ones (in Carrier and Wei, arXiv:cond-mat/0403409), while its gaps are usually too narrow, and its spin splittings have had only one test against measurement (Sakano et al., arXiv:1205.3005)."}, "notes": ["The bands, and so the gap, were made self-consistent with spin–orbit coupling, with no atom moved.", "Coordinates of k are in the reciprocal axes of the conventional cell.", "The remaining notes are on the crystal's structure and ground state.", "The gap of a halide in r²SCAN is typically 25 to 35% too narrow, by our tests."], "values": {"r²SCAN_gap_without_the_coupling_eV": 4.0, "r²SCAN_gap_with_the_coupling_eV": 3.98, "valence_top_at": "near k = (0.31, 0.37, 0.5)", "conduction_bottom_at": "zone-boundary point k = (0, 0, 1.5)", "valence_spin_splitting_meV": 3, "conduction_spin_splitting_meV": 0, "conduction_spin_splitting_coefficient_α_eV_Å": 0.07}, "structure": {"cell": {"a": 5.586, "c": 15.927}, "sites": [["Na", "3a", 0, 0, 0], ["Na", "3a", 0, 0, 0.4645], ["In", "3a", 0, 0, 0.2092], ["Al", "3a", 0, 0, 0.663], ["F", "9b", 0.0556, 0.7725, 0.5913], ["F", "9b", 0.082, 0.3751, 0.3884]], "relaxed_in": "r²SCAN", "starting_structure": "a calculated one from the Alexandria database"}, "ground_state": {"method": "r²SCAN", "program": "dft", "energy_above_hull_meV_per_atom": 72, "magnetic_order": "none"}, "notes_on_the_results": {"notes": ["Without the coupling, neither edge is a threefold level that lies clear of the other bands, so no split-off energy is given.", "Spins at the valence edge: the band's two branches lie 3.4 meV apart. The edge is a valley away from the k-points at which time reversal makes them meet, so it has no linear coefficient.", "Spins at the conduction edge: the band's two branches lie within 1 meV of each other. Near the zone-boundary point k = (0, 0, 1.5) they part by 2αk, with a linear coefficient α of 0.07 eV Å across [0 0 1] and next to nothing along it. The spins circle round the point at right angles to k, in Rashba's pattern. Their component along any one axis makes up at most 50% of their squared length, with each direction of k weighted by its splitting squared. Rashba's pattern makes up 100% of the spins' squared length, with the same weights."]}, "run_times": {"this_property": ["r²SCAN+SOC single point with band energies (10 atoms, 4×4×4 k-mesh, with a search for the band edges over many further k-points): 18 s on 16 vCPUs (Intel Xeon)."]}}